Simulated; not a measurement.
{"property": "segregation of a dopant, solute or vacancy to a planar fault", "host": "Cu", "host_structure": "fcc", "fault": "coherent twin boundary on (1 1 1)", "guest": "Ca on a site of Cu", "series": ["Guests on sites of Cu at the coherent twin boundary on (1 1 1) in fcc Cu"], "definition": "A segregation energy is that of the cell with the guest at a site, less that with it at the reference, 8.3 Å from the fault's middle. A negative one means that the fault binds the guest.", "method": "r²SCAN, with plane waves and PAW, in a fixed periodic cell of 192 sites, in which the faults lie 17 Å apart and the guest 8.8 Å from its images. The learned potential PET-MAD, which knows no charge, relaxed 15 starts, with the guest or its neighbours pushed off each site. r²SCAN relaxed every atom, from each ideal site, keeping each start's symmetry. The plane waves faded out smoothly about a cutoff of 450 eV, with Gaussian smearing of 0.2 eV, and energies are taken to zero width. It was relaxed on 4×4×1 k-points, and its energy is on 7×7×2. The DFT code's search for lower electronic states ran on each final structure, on the coarser mesh, and included magnetic ones. PBEsol and RPBE repeated the main sites as single points on r²SCAN's structures, at 360 and 360 eV. The structures were scaled by 0.997 for PBEsol and 1.027 for RPBE, which brings the pure host to that functional's own volume. There is no spin–orbit coupling, and no vibration or temperature. Neighbours are listed out to 3.08 Å, or to 1.22 times the nearest one's distance if that is more.", "known_errors": "No segregation energy has been checked directly. The changes that they imply in an intrinsic fault's energy missed their check against four measured alloys of Cu and Ag, with 5 to 10% of solute: all fell, as measured, but the median error was 75% (8 mJ/m²), and the three of Cu fell too far. Wider or longer cells, or denser k-meshes, moved the energies of ten substitutional solutes in nonmagnetic elemental metals by 0.005 eV (5%) on average, and at most by 0.02. Larger cells weren't tried in compounds. A search with three times the starts and no symmetry changed one of 13 cases drawn at random, none of them an interstitial, by over 0.01 eV. That was Ni in TiN, by 0.06, which can leave its site in several directions. A metal's expansion is an estimate, corrected by the finer mesh's stress and a guessed stiffness, and can differ by 0.05 Å from its relaxed structure's.", "segregation_energy_on_the_site_nearest_the_fault's_middle_eV": {"r2SCAN": -0.039, "PBEsol": -0.036, "RPBE": -0.037}, "agreement": "The methods agree on the sign. They span 0.003, or 8% of their mean size.", "sites": [{"height_ang": 0.0, "segregation_energy_eV": {"r2SCAN": -0.039, "PBEsol": -0.036, "RPBE": -0.037}, "r2SCAN": {"without_the_guest": {"stacking": "hexagonal", "neighbours_ang": "12 Cu at 2.530", "bader_charge_e": 0.0}, "neighbours_ang": "6 Cu at 2.648, 6 Cu at 2.690", "move_off_the_site_ang": 0.0, "bader_charge_e": 1.2, "segregation_on_the_coarser_mesh_eV": -0.042}}, {"height_ang": -2.07, "segregation_energy_eV": {"r2SCAN": -0.026, "PBEsol": -0.024, "RPBE": -0.021}, "r2SCAN": {"without_the_guest": {"stacking": "cubic", "neighbours_ang": "9 Cu at 2.528, 3 Cu at 2.532", "bader_charge_e": 0.0}, "neighbours_ang": "6 Cu at 2.646, 3 Cu at 2.679, 3 Cu at 2.691", "move_off_the_site_ang": 0.01, "bader_charge_e": 1.2, "segregation_on_the_coarser_mesh_eV": -0.03}}, {"height_ang": -4.13, "segregation_energy_eV": {"r2SCAN": 0.013}, "r2SCAN": {"without_the_guest": {"stacking": "cubic", "neighbours_ang": "12 Cu at 2.528", "bader_charge_e": 0.0}, "neighbours_ang": "6 Cu at 2.646, 6 Cu at 2.684", "move_off_the_site_ang": 0.0, "bader_charge_e": 1.2, "segregation_on_the_coarser_mesh_eV": 0.007}}, {"height_ang": -6.2, "segregation_energy_eV": {"r2SCAN": 0.004}, "r2SCAN": {"without_the_guest": {"stacking": "cubic", "neighbours_ang": "12 Cu at 2.528", "bader_charge_e": 0.0}, "neighbours_ang": "6 Cu at 2.646, 6 Cu at 2.685", "move_off_the_site_ang": 0.0, "bader_charge_e": 1.2, "segregation_on_the_coarser_mesh_eV": 0.005}}, {"height_ang": -8.26, "role": "the reference", "stands_at_eV": 0.0, "r2SCAN": {"without_the_guest": {"stacking": "cubic", "neighbours_ang": "12 Cu at 2.528", "bader_charge_e": 0.0}, "neighbours_ang": "6 Cu at 2.646, 6 Cu at 2.685", "move_off_the_site_ang": 0.0, "bader_charge_e": 1.2}}], "change_in_the_fault's_energy_for_each_percent_of_those_sites_mJ_per_m2": {"about": "It's an estimate for dilute guests spread at random, with no segregation. One part sums the energies on the 5 atomic planes of Cu nearest the fault, and is uncertain by about 0.7, from the reference alone. The other is from the fault's own stress, as each per cent changes the lattice by +0.421%, taken as alike along all axes.", "r2SCAN": -1.1, "its_parts": {"from_the_sites": -1.9, "from_the_lattice": 0.7}}, "relaxation_volume_at_the_reference_from_the_cell's_pressure_r2SCAN_ang3": 14.4, "clean_fault_r2SCAN": {"energy_mJ_per_m2": 24.3, "expansion_along_the_normal_ang": 0.01, "volume_for_each_site_ang3": 11.43}, "perfect_crystal_r2SCAN": {"space_group": "Fm-3m (225)", "unstrained_cell_to_which_the_indices_refer": {"a_ang": 3.576, "b_ang": 3.576, "c_ang": 3.576, "alpha": 90.0, "beta": 90.0, "gamma": 90.0}, "bulk_modulus_at_fixed_shape_and_sites_GPa": 162}, "structures_r2SCAN": {"about": "The atoms are those nearest the guest, in Å from it, with z along the fault's normal.", "cell_ang": [[7.585, -4.379, 0.0], [0.0, 8.759, 0.0], [0.0, 0.0, 33.043]], "at_a_height_of_0.0_ang": ["Ca 0.000 0.000 0.000", "Cu 1.354 2.275 0.000", "Cu 2.648 0.035 0.000", "Cu -1.293 -2.311 0.000", "Cu 1.293 -2.311 0.000", "Cu -2.648 0.035 0.000", "Cu -1.354 2.275 0.000", "Cu -1.329 0.767 -2.209", "Cu -1.329 0.767 2.209", "Cu 0.000 -1.534 -2.209", "Cu 0.000 -1.534 2.209", "Cu 1.329 0.767 -2.209", "Cu 1.329 0.767 2.209", "Cu -2.490 -1.437 -2.067", "Cu -2.490 -1.437 2.067", "Cu 2.490 -1.437 -2.067", "Cu 2.490 -1.437 2.067", "Cu 0.000 2.875 -2.067", "Cu 0.000 2.875 2.067", "Cu -3.764 -2.173 0.000", "Cu 0.000 4.347 0.000", "Cu 3.764 -2.173 0.000", "Cu -2.560 2.930 -2.098", "Cu -2.560 2.930 2.098", "Cu 1.257 -3.682 -2.098", "Cu 1.257 -3.682 2.098", "Cu -1.266 -0.731 -4.196", "Cu -1.266 -0.731 4.196", "Cu 0.000 1.462 -4.196", "Cu 0.000 1.462 4.196"], "at_the_reference": ["Ca 0.000 0.000 0.000", "Cu 1.323 2.291 0.000", "Cu 2.646 0.000 0.000", "Cu -1.323 -2.291 0.000", "Cu 1.323 -2.291 0.000", "Cu -2.646 0.000 0.000", "Cu -1.323 2.291 0.000", "Cu 1.329 0.768 -2.203", "Cu -1.329 -0.768 2.203", "Cu 1.329 -0.768 2.203", "Cu 0.000 -1.535 -2.203", "Cu 0.000 1.535 2.203", "Cu -1.329 0.768 -2.203", "Cu 2.499 1.443 2.070", "Cu -2.499 -1.443 -2.070", "Cu 0.000 -2.885 2.070", "Cu 2.499 -1.443 -2.070", "Cu -2.499 1.443 2.070", "Cu 0.000 2.885 -2.070", "Cu 3.793 2.190 0.000", "Cu 0.000 4.379 0.000", "Cu 3.793 -2.190 0.000", "Cu 2.554 -2.930 2.092", "Cu 1.260 -3.677 -2.092", "Cu -1.260 3.677 2.092", "Cu -2.554 2.930 -2.092", "Cu 1.266 0.731 4.190", "Cu -1.266 -0.731 -4.190", "Cu 0.000 -1.462 4.190", "Cu 1.266 -0.731 -4.190"]}, "run_times": ["r²SCAN relaxation of the perfect crystal, in the DFT code (1 atoms): 12 s on 8 vCPUs (AMD EPYC).", "r²SCAN relaxation of a fault, with single points of it and of the perfect crystal, in the DFT code, in which at least one calculation stopped for want of memory (16 atoms): 551 s on 16 vCPUs (AMD EPYC).", "a search of a guest's sites and forms on the learned potential PET-MAD (192 atoms): 72 s on 16 vCPUs (AMD EPYC).", "r²SCAN runs of the wide cell without a guest, in the DFT code, 2 runs (192 atoms): 77 to 359 s each on 16 vCPUs (AMD EPYC).", "r²SCAN relaxation and single point of a guest at one site, in the DFT code, 5 runs (192 atoms): 1,261 to 2,124 s each on 16 vCPUs (AMD EPYC).", "PBEsol search for the perfect crystal's volume, in the DFT code (1 atoms): 4 s on 8 vCPUs (AMD EPYC).", "PBEsol single points on r²SCAN's structures, in the DFT code, 3 runs (192 atoms): 563 to 1,265 s each on 16 vCPUs (AMD EPYC).", "RPBE search for the perfect crystal's volume, in the DFT code (1 atoms): 6 s on 8 vCPUs (AMD EPYC).", "RPBE single points on r²SCAN's structures, in the DFT code, 3 runs (192 atoms): 510 to 1,186 s each on 16 vCPUs (AMD EPYC)."]}